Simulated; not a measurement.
{"formula": "V6CrMn", "space_group": "Amm2", "property": "surface energy and work function", "of": {"face": "(1 0 0)", "terminations": ["V3Mn, with V3Cr at 2.09 Å beneath it as cut", "V3Cr, with V3Mn at 2.09 Å beneath it as cut"]}, "method": {"name": "r²SCAN on a slab", "program": "dft", "known_error": "In our r²SCAN tests on four faces of Fe and Ni, work functions were 0.25 to 1.0 eV too low, and Fe's mean surface energy matched measurement; other magnets' are untested."}, "notes": ["The slab was started in the crystal's magnetic order, and no other was tried at the face.", "The surface stress is rough: in our test on one face of a metal, it went from 0.8 to 1.9 N/m with the mesh and the thickness.", "The moments are sizes, for each element's outermost atoms, however deep those lie. Each is within a sphere whose radius is about 0.4 of its atom's shortest bond, so a change in that bond at the face changes the value by that alone.", "The cut breaks 36.3 V–V (2.58 to 2.96 Å), 12.1 V–Cr (2.54 to 3.00 Å), 12.1 V–Mn (2.55 to 3.01 Å) and 4.0 Cr–Mn (2.96 Å) bonds per nm², for the two new faces together.", "The slab's two sides differ, so its energy and stress are their means, and any pair of numbers is in the order of the terminations.", "The slab is bare and stoichiometric. A learned potential (PET-OMat) chose its cut and starting positions, from which r²SCAN relaxed it, with its middle held. A reconstruction may have been missed, and no other thickness was tried.", "The remaining notes are on the crystal's structure and ground state.", "r²SCAN puts the magnetic metals Cr, Fe and Co too low in energy beside many of their compounds, so one that has been made can seem unstable, most of all where that element is among its competing phases.", "r²SCAN can give a metal moments that are too large, or that the real one lacks, and can choose the wrong order."], "structure": {"cell": {"a": 4.175, "b": 5.946, "c": 8.347}, "sites": [["V", "2a", 0, 0, 0], ["V", "2b", 0.5, 0, 0.2304], ["V", "4d", 0, 0.2458, 0.7406], ["V", "4e", 0.5, 0.2448, 0.4893], ["Cr", "2a", 0, 0, 0.4893], ["Mn", "2b", 0.5, 0, 0.7401]], "relaxed_in": "r²SCAN", "starting_structure": "a calculated one from the Alexandria database", "slab": {"atoms": 24, "thickness_A": 12.5, "surface_cell": {"a": 5.12, "b": 5.12, "gamma": 109.1}}}, "values": {"mean_surface_energy_J_per_m2": 2.59, "work_function_eV": [4.51, 4.69], "mean_tensile_surface_stress_averaged_over_directions_N_per_m": 0.3, "outer_atoms_move_out_from_slab_middle_A": [{"V": {"least": -0.09, "greatest": 0.07}, "Mn": -0.06}, {"V": {"least": -0.07, "greatest": 0.03}, "Cr": -0.03}], "moment_within_spheres_of_topmost_atoms_μB": [{"V": {"least": 1.08, "greatest": 1.83}, "Mn": 3.17, "Cr": 1.69}, {"V": {"least": 1.25, "greatest": 1.61}, "Mn": 2.15, "Cr": 2.66}], "their_moment_within_spheres_in_the_crystal_μB": [{"V": {"least": 0.08, "greatest": 0.96}, "Mn": 1.95, "Cr": 1.42}, {"V": {"least": 0.37, "greatest": 0.94}, "Mn": 1.95, "Cr": 1.42}]}, "ground_state": {"method": "r²SCAN", "program": "dft", "energy_above_hull_meV_per_atom": 30, "magnetic_order": "ferrimagnetic"}, "run_times": {"this_property": ["The learned potential PET-OMat, first guess at the structure, which DFT may not use (8 atoms): 11 s on 4 vCPUs (AMD EPYC).", "The learned potential PET-OMat, screening and relaxations of candidate slabs, 3 runs (at most 96 atoms): from 22 s (1 face) to 2.5 min (12 faces) on 16 vCPUs, summing to 4.0 min.", "r²SCAN relaxation in a fixed cell, 5 runs (24 atoms, spin-polarised, cell with vacuum): from 80 s (63 k-points, 7 steps) to 3.3 min (63 k-points, 6 steps) on 16 vCPUs, summing to 11 min.", "r²SCAN single point, 8 runs (spin-polarised): from 27 s (8 atoms, 1,936 k-points) to 3.3 min (24 atoms, 143 k-points, cell with vacuum) on 16 vCPUs, summing to 12 min.", "Together these used 7.1 vCPU-hours.", "These runs were for 5 cuts of its faces together."]}}